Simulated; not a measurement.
{"formula": "Ca2Sn2S5", "space_group": "Cmc2_1", "property": "relaxed structure and formation energy", "method": {"name": "r²SCAN+rVV10", "program": "dft"}, "notes": ["The values with spin–orbit coupling rest on a further run, with no atom moved. All the others leave it out.", "The hull is built from a list of measured and predicted phases of these elements, in the same method. Most of those were relaxed by a learned potential and then loosely by DFT, which in a few left the potential's cell as it was.", "A label such as Ca1 counts that element's sites, in the structure's order.", "The formation energy is relative to fcc Ca, grey Sn and orthorhombic S₈.", "Our list of phases has no other structure of this formula, so none was compared.", "The gap in r²SCAN+rVV10 is typically 20 to 30% too narrow, by our tests."], "structure": {"cell": {"a": 3.849, "b": 19.276, "c": 12.199}, "sites": [["Ca", "4a", 0, 0.1315, 0], ["Ca", "4a", 0, 0.1472, 0.3305], ["Sn", "4a", 0, 0.2021, 0.6144], ["Sn", "4a", 0, 0.4741, 0.2545], ["S", "4a", 0, 0.0064, 0.6316], ["S", "4a", 0, 0.2749, 0.9646], ["S", "4a", 0, 0.3326, 0.6599], ["S", "4a", 0, 0.3604, 0.3294], ["S", "4a", 0, 0.4493, 0.9035]], "relaxed_in": "r²SCAN+rVV10", "before_relaxation": {"source": "a calculated one from the Open Quantum Materials Database", "space_group": "Cmc2_1", "cell": {"a": 3.887, "b": 19.641, "c": 12.246}, "sites": [["Ca", "4a", 0, 0.1392, 0], ["Ca", "4a", 0, 0.1445, 0.3325], ["Sn", "4a", 0, 0.2023, 0.6241], ["Sn", "4a", 0, 0.4704, 0.2502], ["S", "4a", 0, 0.0149, 0.6249], ["S", "4a", 0, 0.2804, 0.9702], ["S", "4a", 0, 0.3341, 0.6613], ["S", "4a", 0, 0.3581, 0.33], ["S", "4a", 0, 0.4514, 0.8963]]}}, "values": {"formation_energy_eV_per_atom": -1.287, "energy_above_hull_meV_per_atom": 108, "cohesive_energy_eV_per_atom": 4.26, "band_gap_eV": 1.35, "gap_is_direct": false, "least_direct_gap_eV": 1.45, "density_g_per_cm3": 3.51, "volume_Å3_per_atom": 25.14, "magnetic_order": "none", "formation_energy_with_spin_orbit_eV_per_atom": -1.284, "band_gap_with_spin_orbit_eV": 1.35, "least_direct_gap_with_spin_orbit_eV": 1.44, "dimensions_of_bonding": 3, "is_polar": true, "nearest_neighbours_Å": {"Sn–S": 2.34, "Ca–S": 2.8}, "neighbours": {"Ca1 and Ca2": "6 S at 2.80 to 3.10 Å", "Sn1": "3 S (1 at 2.58 and 2 at 2.69 Å) [SnS₃ trigonal pyramid]", "Sn2": "4 S (1 at 2.34, 1 at 2.38 and 2 at 2.47 Å) [SnS₄ tetrahedron, angles 102 to 112°]", "S1": "2 Sn at 2.47 Å (102° apart) and 1 Ca at 3.10 Å", "S2": "2 Sn at 2.69 Å and 3 Ca (1 at 2.80 and 2 at 2.94 Å)", "S3": "1 Sn at 2.58 Å and 4 Ca (2 at 2.83 and 2 at 2.86 Å)", "S4 and S5": "1 Sn at 2.34 to 2.38 Å and 2 Ca at 2.82 to 2.84 Å"}, "shortest_distances_of_other_pairs_Å": {"Ca–Sn": 3.62, "Ca–Ca": 3.85, "Sn–Sn": 3.85}, "lowest_mixture_of_other_formulas": [{"formula": "Sn2S3", "space_group": "Pnma", "share_of_atoms": 0.556, "formation_energy_eV_per_atom": -0.523, "structure_is_from": "the Materials Project"}, {"formula": "CaS", "space_group": "Fm-3m", "share_of_atoms": 0.444, "formation_energy_eV_per_atom": -2.485, "structure_is_from": "the Materials Project"}], "energy_above_that_mixture_meV_per_atom": 108}, "notes_on_the_results": {"notes": ["DFT reaches this structure both by itself and after a learned potential has taken the relaxation's first steps. No distortion of lower symmetry was looked for, except any that an order of spins or orbitals brings, so the crystal may be unstable against one.", "Through its 6 S, Ca1 shares edges with 3 Ca and 2 Sn, and corners with 4 Ca (Ca–S–Ca 126 to 158°) and 4 Sn. Through its 6 S, Ca2 shares faces with 2 Ca, edges with 1 Ca and 1 Sn, and corners with 4 Ca (Ca–S–Ca 126 to 158°) and 6 Sn. Through its 3 S, Sn1 shares edges with 3 Ca, and corners with 4 Ca and 2 Sn (Sn–S–Sn 91°). Through its 4 S, Sn2 shares corners with 6 Ca and 2 Sn (Sn–S–Sn 102°).", "No moments survive from a start with parallel spins.", "The band gap is indirect, from a point near k = (0.1, 1, 0.36) to Γ. The least direct gap lies at the zone-boundary point k = (0, 1, 0). Here k is in the reciprocal axes of the conventional cell."], "on_the_method": {"known_error": "On compounds with a large volume per atom in our tests, it missed measured formation enthalpies by 0.06 eV per atom and volumes by 1.7% on average. Its competing phases and elements may have used any of our builds. Put on one zero, their energies agreed within 0.13 meV per atom in nine of ten, but about one magnetic run in fifty ended in another state."}}, "run_times": {"relaxation_and_ground_state": ["The learned potential PET-MAD, first guess at the structure, which DFT may not use (18 atoms): 13 s on 4 vCPUs (AMD EPYC).", "r²SCAN+rVV10 single point, 3 runs (18 atoms, 20 k-points): from 16 s to 34 s (spin-polarised) on 4 vCPUs (AMD EPYC), summing to 81 s.", "r²SCAN+rVV10 single point (18 atoms, 80 k-points): 11 s on 16 vCPUs (AMD EPYC).", "r²SCAN+rVV10 relaxation, 2 runs (18 atoms, 20 k-points): 10 s (7 steps) and 18 s (10 steps) on 16 vCPUs (AMD EPYC).", "r²SCAN+rVV10 single point with band energies, 3 runs (18 atoms, 20 k-points): from 9 s (bands at 49 k-points) to 12 s (bands at 20 k-points) on 16 vCPUs (AMD EPYC), summing to 32 s.", "r²SCAN+rVV10+SOC single point with band energies (18 atoms, 20 k-points, bands at 13 k-points): 30 s on 16 vCPUs (Intel Xeon).", "Together these used 33 vCPU-minutes."]}}